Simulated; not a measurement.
{"formula": "Mg2FeIrO6", "space_group": "R3", "property": "relaxed structure and formation energy", "method": {"name": "r²SCAN+U (U = 2.5 eV on Fe)", "program": "our DFT code", "known_error": "On oxides and halides with a U in our tests, it missed measured formation enthalpies by 0.03 eV per atom and volumes by 1% on average. Its competing phases and elements may have used any of our builds. Put on one zero, their energies agreed within 0.13 meV per atom in nine of ten, but about one magnetic run in fifty ended in another state."}, "notes": ["A learned potential took the relaxation's first steps, and DFT finished it. No distortion of lower symmetry was looked for, except any that an order of spins or orbitals brings, so the crystal may be unstable against one.", "The values with spin–orbit coupling rest on a further run, with no atom moved and the spins started along c. All the others leave it out. In our tests on six compounds, our DFT code and VASP differed by 0.01 eV per atom on average in the coupling's effect on the formation energy.", "The hull is built from a list of measured and predicted phases of these elements, in the same method. Most of those were relaxed by a learned potential and then loosely by DFT, which in a few left the potential's cell as it was.", "The energies of the metals with a U, and of O₂, F₂ and Cl₂, each have a shift that is fitted to measured formation enthalpies.", "A label such as Mg1 counts that element's sites, in the structure's order.", "The formation energy is relative to hcp Mg, Fe's fitted energy, fcc Ir and O₂'s fitted energy.", "The magnetic orders were compared without spin–orbit coupling, which is strong on Ir, and can change which is lowest.", "r²SCAN+U can choose the wrong magnetic order, or give one to a crystal that really has none."], "caution": "Some of these results are doubtful; see the notes after them.", "structure": {"cell": {"a": 5.106, "c": 13.697}, "sites": [["Mg", "3a", 0, 0, 0], ["Mg", "3a", 0, 0, 0.4951], ["Fe", "3a", 0, 0, 0.2091], ["Ir", "3a", 0, 0, 0.6997], ["O", "9b", 0.0382, 0.3471, 0.7714], ["O", "9b", 0.0396, 0.6816, 0.2732]], "relaxed_in": "r²SCAN+U (U = 2.5 eV on Fe)", "before_relaxation": {"source": "a calculated one from the Alexandria database", "space_group": "R3", "cell": {"a": 5.166, "c": 13.831}, "sites": [["Mg", "3a", 0, 0, 0], ["Mg", "3a", 0, 0, 0.4948], ["Fe", "3a", 0, 0, 0.2083], ["Ir", "3a", 0, 0, 0.6996], ["O", "9b", 0.0389, 0.3469, 0.7723], ["O", "9b", 0.0396, 0.6824, 0.2739]]}}, "values": {"formation_energy_eV_per_atom": -1.935, "energy_above_hull_meV_per_atom": 64, "band_gap_eV": 0.0, "states_at_fermi_level_per_eV_per_atom": 0.08, "unenhanced_sommerfeld_coefficient_mJ_per_K2_per_mol_of_atoms": 0.19, "density_g_per_cm3": 6.32, "volume_Å3_per_atom": 10.31, "magnetic_order": "ferrimagnetic", "kind_of_order_is_decided_in_this_method": false, "net_moment_μB_per_formula_unit": 3.0, "formation_energy_with_spin_orbit_eV_per_atom": -1.951, "band_gap_with_spin_orbit_eV": 0.0, "states_at_fermi_level_with_spin_orbit_per_eV_per_atom": 0.06, "dimensions_of_bonding": 3, "is_polar": true, "nearest_neighbours_Å": {"Fe–O": 1.94, "Ir–O": 1.95, "Mg–O": 2.02}, "neighbours": {"Mg1": "6 O (3 at 2.02 and 3 at 2.13 Å) [MgO₆ octahedron, angles 80 to 105°]", "Mg2": "6 O (3 at 2.02 and 3 at 2.17 Å) [MgO₆ octahedron, angles 76 to 106°]", "Fe": "6 O (3 at 1.94 and 3 at 2.13 Å) [FeO₆ octahedron, angles 80 to 101°]", "Ir": "6 O (3 at 1.95 and 3 at 2.00 Å) [IrO₆ octahedron, angles 84 to 97°]", "O1": "1 Ir at 1.95 Å, 2 Mg at 2.02 and 2.13 Å and 1 Fe at 2.13 Å", "O2": "1 Fe at 1.94 Å, 1 Ir at 2.00 Å and 2 Mg at 2.02 and 2.17 Å"}, "shortest_distances_of_other_pairs_Å": {"Mg–Ir": 2.8, "Mg–Fe": 2.86, "Fe–Ir": 3.65, "Mg–Mg": 3.69}, "lowest_mixture_of_other_formulas": [{"formula": "MgIr2O6", "space_group": "P4_2/mnm", "share_of_atoms": 0.45, "formation_energy_eV_per_atom": -1.447, "structure_is_by_analogy": true}, {"formula": "MgFe2O4", "space_group": "P4_122", "share_of_atoms": 0.35, "formation_energy_eV_per_atom": -2.111, "structure_is_from": "the Materials Project"}, {"formula": "MgO", "space_group": "Fm-3m", "share_of_atoms": 0.2, "formation_energy_eV_per_atom": -3.047, "structure_is_from": "the Materials Project"}], "energy_above_that_mixture_meV_per_atom": 64}, "notes_on_the_results": {"notes": ["The states at the Fermi level are averaged over about 0.1 eV. Its bands overlap so little that this average may be what gives it most of them, so they and the Sommerfeld coefficient are only rough.", "Through its 6 O, Mg1 shares a face with 1 Fe, edges with 3 Ir, and corners with 6 Mg (Mg–O–Mg 125 to 128°) and 3 Fe. Through its 6 O, Mg2 shares a face with 1 Ir, edges with 3 Fe, and corners with 6 Mg (Mg–O–Mg 125 to 128°) and 3 Ir. Through its 6 O, Fe shares a face with 1 Mg, edges with 3 Mg, and corners with 3 Mg and 6 Ir. Through its 6 O, Ir shares a face with 1 Mg, edges with 3 Mg, and corners with 3 Mg and 6 Fe.", "Another structure of this formula, one from the Materials Project in space group P2_1/c, lies 30 meV per atom above the crystal.", "The magnetic order is undecided, since the states that were compared may fill their orbitals differently.", "A distortion to a lower symmetry strains the crystal by up to 0.6% and shifts atoms by up to 0.04 Å, which is averaged out in the structure that is given. Before that averaging, Ir has 6 O at 1.90 to 2.02 Å; Fe has 6 O at 1.93 to 2.17 Å.", "Occupations of the d shells' natural orbitals, out of 1 for each spin, with U = 2.5 eV on Fe: Fe, majority 1.00 × 3, 0.98 × 2 and minority 0.28, 0.26, 0.10 × 3.", "The electrons with a U may settle in several states, and this is the lowest that a search found in this cell.", "Any gap is under 0.05 eV, as the valence and conduction bands touch or nearly do. They are at most 0.03 eV apart.", "With spin–orbit coupling any gap is at most 0.04 eV.", "The crystal comes out as a metal with its U, which suits insulators: a U favours moments, and an order of charges or orbitals that would open a gap can be missed."]}, "run_times": {"relaxation_and_ground_state": ["The learned potential PET-OMat, first guess at the structure, which DFT may not use (10 atoms): 10 s on 4 vCPUs (AMD EPYC).", "Our DFT code, r²SCAN+U single point, 12 runs (10 atoms): from 11 s (98 k-points, spin-polarised) to 25 s (108 k-points, spin-polarised) on 4 vCPUs (AMD EPYC), summing to 3.2 min.", "Our DFT code, r²SCAN+U single point, 24 runs (spin-polarised): from 10 s (10 atoms, 6×6×6 k-mesh, light settings) to 36 s (20 atoms, 168 k-points, light settings) on 16 vCPUs (AMD EPYC), summing to 7.5 min.", "Our DFT code, r²SCAN+U search for the lowest filling of the orbitals, 3 runs (10 atoms, 3×3×3 k-mesh, spin-polarised, light settings): 12 to 35 s each on 4 vCPUs (AMD EPYC), summing to 71 s.", "Our DFT code, r²SCAN+U relaxation, 8 runs (spin-polarised): from 20 s (10 atoms, 432 k-points, 6 steps) to 1.7 min (20 atoms, 192 k-points, 9 steps) on 16 vCPUs (AMD EPYC), summing to 8.4 min.", "Our DFT code, r²SCAN+U single point (10 atoms, 98 k-points, spin-polarised): 31 s on 4 vCPUs (AMD EPYC).", "Our DFT code, r²SCAN+U single point with band energies, 4 runs (10 atoms, 900 k-points, spin-polarised): from 43 s (bands at 38 k-points) to 67 s (bands at 533 k-points) on 16 vCPUs (AMD EPYC), summing to 3.7 min.", "Our DFT code, r²SCAN+U single point with density of states (10 atoms, 6×6×6 k-mesh, 12×12×12 k-mesh for the density of states, spin-polarised): 90 s on 16 vCPUs (AMD EPYC).", "Our DFT code, r²SCAN+U+SOC single point with density of states (10 atoms, 6×6×6 k-mesh, 12×12×12 k-mesh for the density of states): 7.4 min on 16 vCPUs (AMD EPYC).", "Our DFT code, r²SCAN+U+SOC single point with band energies, 2 runs (10 atoms, 6×6×6 k-mesh): 2.4 min (bands at 20 k-points) and 6.3 min (with a search for the band edges over many further k-points) on 16 vCPUs (AMD EPYC).", "Together these used 10 vCPU-hours."]}}